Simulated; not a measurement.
{"formula": "LuCo3B2", "space_group": "P6/mmm", "property": "sound speeds, the Debye temperature, and rough estimates of the thermal conductivity", "method": {"name": "Christoffel's equation for sound, starting from the crystal as relaxed in PBE+D3", "program": "dft", "run_in": "PBE+D3", "by_quantity": ["Debye temperature, longitudinal speed of sound, transverse speed of sound: PBE+D3, from the elastic constants"], "in_general": "The elastic constants, from strained cells in the ground state's own method, give the speeds and the Debye temperature. Cahill's model gives the conductivity of a glass, and Slack's formula a rough one for the crystal, with no scattering calculated and the anharmonicity guessed from Poisson's ratio. In our test on 51 measured crystals, with r²SCAN's elastic constants, Slack's was typically off by a factor of 2.6, either way. The ground state's own program gives the stresses. Our own scripts fit the elastic constants to them, and apply the published formulas."}, "values": {"longitudinal_sound_speed_of_a_polycrystal_in_km/s": 6.47, "shear_sound_speed_of_a_polycrystal_in_km/s": 3.76, "Debye_mean_of_the_sound_speeds_in_km/s": 4.16, "highest_sound_speed_in_any_direction_in_km/s": 6.61, "lowest_sound_speed_in_any_direction_in_km/s": 3.32, "acoustic_impedance_of_a_polycrystal_in_MRayl": 64.6, "Debye_temperature_from_the_elastic_constants_in_K": 568, "least_lattice_thermal_conductivity_at_300_K_by_Cahill's_model_in_W/(m_K)": 1.33, "lattice_thermal_conductivity_at_300_K_by_Slack's_formula_in_W/(m_K)": null}, "structure": {"cell": {"a": 4.908, "c": 2.978}, "sites": [["Lu", "1a", 0, 0, 0], ["Co", "3g", 0.5, 0, 0.5], ["B", "2c", "1/3", "2/3", 0]], "relaxed_in": "PBE+D3", "starting_structure": "a measured one from the Crystallography Open Database"}, "notes_on_the_results": {"notes": ["Sound, from the elastic constants by the DFT code's PBE+D3: in a polycrystal 6.47 km/s lengthwise and 3.76 in shear, from a bulk modulus of 230 GPa, a shear modulus of 141 GPa and a density of 9.98 g/cm³. Its acoustic impedance is 64.6 MRayl.", "The three waves' speeds in km/s are 6.50, 3.99 and 3.91 along a; 5.95, 3.91 and 3.91 along c. Over all directions they range from 3.32 to 6.61.", "Debye temperature: 568 K, from a mean speed of 4.16 km/s, which is over the single crystal's directions and weights the slowest waves most.", "Cahill's model gives 1.33 W/(m K) at 300 K for the conductivity that its lattice would have as a glass, which is roughly the least that it could have.", "In PBE+D3 it is a metal, whose electrons carry and scatter heat, so Slack's estimate is left out."]}, "run_times": {"this_calculation": ["PBE+D3 relaxation in a fixed cell for the elastic constants, 4 runs (6 atoms, 4,508 k-points): from 6 s (1 step) to 45 s (3 steps) on 16 vCPUs, summing to 88 s."]}}